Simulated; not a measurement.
{"formula": "Ba2CaP2", "space_group": "P2_1/c", "property": "band gap", "method": {"name": "HSE06, without phonons or spin–orbit coupling, but for the values that name the coupling", "program": "dft", "known_error": "In our tests on 150 semiconductors to which it gave 1 to 4 eV, HSE06 missed the measured gap by 0.3 eV on average, and was up to about 1 eV too narrow in ionic ones."}, "values": {"band_gap_eV": 2.18, "gap_type": "direct", "valence_top_at": "Γ", "conduction_bottom_at": "Γ", "least_direct_gap_eV": 2.18, "band_gap_with_spin_orbit_eV": 2.18}, "structure": {"cell": {"a": 9.844, "b": 8.286, "c": 8.182, "beta": 97.67}, "sites": [["Ba", "4e", 0.0726, 0.2264, 0.0342], ["Ba", "4e", 0.3221, 0.6577, 0.943], ["Ca", "4e", 0.3758, 0.0934, 0.8509], ["P", "4e", 0.127, 0.5631, 0.2392], ["P", "4e", 0.4063, 0.1124, 0.1996]], "relaxed_in": "r²SCAN+rVV10", "starting_structure": "a calculated one from the Alexandria database"}, "ground_state": {"method": "r²SCAN+rVV10", "program": "dft", "energy_above_hull_meV_per_atom": 0, "band_gap_eV": 1.76, "magnetic_order": "none"}, "notes_on_the_results": {"notes": ["Spin–orbit coupling doesn't change the gap in r²SCAN on this structure, and so is taken not to change HSE06's."]}, "run_times": {"this_property": ["HSE06 single point with band energies (20 atoms, 18 k-points, bands at 7 k-points): 47 s on 32 vCPUs (Intel Xeon).", "r²SCAN single point (20 atoms, 18 k-points): 13 s on 4 vCPUs (AMD EPYC).", "r²SCAN single point (20 atoms, 60 k-points): 13 s on 16 vCPUs (AMD EPYC).", "r²SCAN single point with band energies (20 atoms, 18 k-points, bands at 44 k-points): 14 s on 16 vCPUs (AMD EPYC).", "r²SCAN single point with band energies, 2 runs (20 atoms, 18 k-points): 17 s (bands at 5 k-points) and 23 s (bands at 9 k-points) on 4 vCPUs (AMD EPYC).", "r²SCAN+SOC single point with band energies (20 atoms, 18 k-points, with a search for the band edges over many further k-points): 36 s on 16 vCPUs (AMD EPYC).", "Together these used 45 vCPU-minutes.", "Of these, the runs added for a study of the band edges with spin–orbit coupling (methods run: r²SCAN, r²SCAN+SOC) used 20 vCPU-minutes.", "A calculation may also rest on runs that weren't added for it."]}}